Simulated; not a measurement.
{"formula": "Rb2Pt(CN)4", "space_group": "Imma", "property": "large polarons", "method": {"name": "r²SCAN, by Fröhlich's model and Feynman's solution of it, from the band masses, the Born charges and the vibrations at Γ", "program": "dft", "known_error": "In our tests on six simple semiconductors and halides, the electrons' coupling lay within 20% of the value that follows from measurements in five (listed by Devreese, arXiv:cond-mat/0004497) and was half of it in CuCl (whose measured phonon we took from memory), and holes, edges of d or f bands and compounds of Pb, Bi or Po weren't tested."}, "notes": ["Spin–orbit coupling is left out. Where an edge is made of the levels of Pt, other than s levels, it can change that carrier's mass severalfold, and the other values change with the mass.", "Masses are in electron masses, at the polar phonons' energy from each band edge, and α is the Fröhlich coupling. The model leaves out short-range forces, which can trap a carrier whatever its α.", "Here k is in the reciprocal vectors of the cell that is given.", "The remaining notes are on the crystal's structure and ground state.", "The gap in r²SCAN is typically 20 to 30% too narrow, by our tests.", "With spin–orbit coupling a gap in r²SCAN is usually too narrow, so it needn't be nearer the real one than the gap without."], "values": {"electron_frohlich_coupling": 4.91, "electron_polaron_binding_meV": 87, "electron_polaron_mass_m_e": null, "hole_frohlich_coupling": 11.5, "hole_polaron_binding_meV": null, "hole_polaron_mass_m_e": null, "mean_longitudinal_polar_phonon_meV": 17}, "structure": {"cell": {"a": 7.435, "b": 11.167, "c": 11.184}, "sites": [["Rb", "4a", 0, 0, 0], ["Rb", "4e", 0, 0.25, 0.7221], ["Pt", "4c", 0.25, 0.25, 0.25], ["C", "8g", 0.25, 0.0727, 0.25], ["C", "8i", 0.2373, 0.25, 0.0733], ["N", "8g", 0.25, 0.5315, 0.25], ["N", "8i", 0.2206, 0.25, 0.9699]], "relaxed_in": "r²SCAN", "starting_structure": "a measured one from the Crystallography Open Database"}, "ground_state": {"method": "r²SCAN", "program": "dft", "energy_above_hull_meV_per_atom": 0, "magnetic_order": "none"}, "notes_on_the_results": {"notes": ["ε∞ is 2.58 and ε₀ is 5.05, and 1/ε∞ − 1/ε₀, as a mean over directions, is 0.189. The longitudinal polar modes that screen most lie between 8 and 21 meV.", "Electrons, at the zone-boundary point k = (0, 0, 1): the conductivity mass is 0.66, and α uses ⟨√m⟩² = 0.76. Summed over the polar modes, α is 4.91, and with a mean phonon of 16 meV the length √(ħ/2mω) is 17.5 Å. The polaron is bound by 86.5 meV, and its mass is 3.0. With the band's anisotropy, the coupling adds to the polaron's mass, to first order, as α = 5.88 would in a round band. By direction and band, the masses run from about 0.32 to 1.5 or more, so one mass stands for them only roughly. The polaron's mass counts as no value, since at so strong a coupling it rises steeply with any error in α, and the carrier may trap itself.", "Holes, at Γ: the conductivity mass is 1.1, and α uses ⟨√m⟩² = 4.2. Summed over the polar modes, α is 11.53, and with a mean phonon of 16 meV the length √(ħ/2mω) is 7.5 Å. The polaron is bound by 274 meV, and its mass is 1700. With the band's anisotropy, the coupling adds to the polaron's mass, to first order, as α = 24.12 would in a round band. By direction and band, the masses run from about 0.38 to 88 or more, so one mass stands for them only roughly. The polaron's binding and mass count as no value, since so strongly coupled a carrier may well trap itself and hop, which a large polaron's model doesn't describe. Many carriers would lie further from the edge than the band was followed, so the conductivity mass and the polaron's mass are rough.", "Each band within 0.12 eV of an edge is calculated out to 0.4 Å⁻¹ from it, and interpolated smoothly between the calculated directions. The conductivity mass is from the carriers' mean squared speed in those bands, by Boltzmann's weights. Their kT is set to two fifths of the phonons' energy, so that a parabolic band's current would be carried at that energy.", "For the coupling and the range of masses, a band is taken as a parabola in each direction, which understates α and the polaron's mass where it flattens further out. Where it doesn't reach the phonons' energy, the parabola is fitted where it comes nearest to that, and is rough. In the coupling, a split-off band counts by its Boltzmann factor at 300 K, or is left out if it's over 0.04 eV away and flat in some direction. A polaron's mass is the conductivity mass times the factor that Feynman's whole solution gives for the ellipsoid that best fits its band."]}, "run_times": {"this_property": ["r²SCAN DFPT Γ-point phonons, permittivity and Born charges with their ground state (22 atoms, 32 k-points, further k-points of its own for the field's response): 7 s on one H100 GPU.", "r²SCAN single point with band energies, 2 runs (22 atoms, 3×3×3 k-mesh, bands at 56 k-points): 9 s each on 16 vCPUs (Intel Xeon).", "r²SCAN single point with band energies (22 atoms, 3×3×3 k-mesh, bands at 169 k-points): 50 s on 4 vCPUs (Intel Xeon).", "Together these used 8.1 vCPU-minutes and 7 s of an H100."]}}